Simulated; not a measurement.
{"formula": "Cs3CeU2S6", "space_group": "C2/m", "property": "Bader charges", "method": {"name": "r²SCAN+rVV10, with Bader's analysis of the density", "program": "our DFT code", "known_error": "In our tests on over 100 crystals, our DFT code's and VASP's mean charges of an element differed by 0.01 e in the median, and by about 0.3 e at most, in perchlorates, where our DFT code's match a calculation with all the electrons."}, "notes": ["A Bader charge is not an oxidation state: in a salt it's usually smaller, and in an alloy it also counts how the atoms share the space.", "Our own script averages the atoms' charges, and gives any maximum of the density on a bond between two like atoms of a non-metal or metalloid to those atoms.", "The values leave out spin–orbit coupling.", "The remaining notes are on the crystal's structure and ground state.", "r²SCAN leaves the 4f electron of trivalent Ce at the Fermi level, which can make an insulator a metal. A partly filled 4f shell has several states in r²SCAN, and a calculation can end in one that is up to 0.1 eV per atom above the lowest.", "A partly filled 5f shell has several states in r²SCAN, and a calculation can end in one that is up to 0.1 eV per atom above the lowest, with another gap and another ranking of the magnetic orders.", "The ground state's moments on uranium are the spins alone, without the orbital moments that spin–orbit coupling brings. The real moments on uranium, and their order, may be quite different, or they may vanish.", "r²SCAN puts the filled 5f levels of uranium too high and the empty ones too low, so the real gap may be much wider than r²SCAN's.", "With spin–orbit coupling a gap in r²SCAN+rVV10 is usually too narrow, so it needn't be nearer the real one than the gap without.", "r²SCAN+rVV10 can choose the wrong magnetic order, or give one to a crystal that really has none."], "values": {"mean_charges_e": {"Cs": 0.78, "Ce": 1.84, "U": 1.95, "S": -1.35}, "mean_basin_volumes_Å3": {"Cs": 36.6, "Ce": 21.0, "U": 21.8, "S": 32.5}}, "structure": {"cell": {"a": 7.275, "b": 12.597, "c": 8.421, "beta": 106.73}, "sites": [["Cs", "2a", 0, 0, 0], ["Cs", "4g", 0, 0.3349, 0], ["Ce", "2d", 0, 0.5, 0.5], ["U", "4h", 0, 0.1665, 0.5], ["S", "4i", 0.225, 0, 0.6874], ["S", "8j", 0.2314, 0.3312, 0.6878]], "relaxed_in": "r²SCAN+rVV10", "starting_structure": "a calculated one from the Alexandria database"}, "ground_state": {"method": "r²SCAN+rVV10", "program": "our DFT code", "energy_above_hull_meV_per_atom": 6, "magnetic_order": "antiferromagnetic"}, "run_times": {"this_property": ["Our DFT code, r²SCAN+rVV10 single point with Bader charges (24 atoms, 147 k-points, spin-polarised): 7.2 min on 16 vCPUs (Intel Xeon)."]}}